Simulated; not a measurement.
{"formula": "K2CeAcO4", "space_group": "P2/m", "property": "magnetic ground state among collinear orders", "method": {"name": "r²SCAN+U (U = 1 eV on Ce)", "program": "dft", "known_error": "On oxides and halides of Ce and uranium we have tested it on only two measured magnets, which are too few to give its error."}, "notes": ["The moments are spins alone, and a site's is that within a sphere whose radius is about 0.4 of its atom's shortest bond.", "The values with spin–orbit coupling rest on a further run, with no atom moved and the spins started along c. All the others leave it out. A small change in Ce's spin doesn't show that the coupling matters little.", "The electrons with a U may settle in several states, and this is the lowest that a search found in this cell. The moment on Ce is the spin alone, without the orbital moment, which opposes the spin and is usually larger.", "In our tests on UO₂, CeO₂ and CeF₃, the gap in r²SCAN+U was about 1 to 3 eV too narrow (against the measured gaps in Chen and Kaltsoyannis, J. Phys. Chem. C 126, 11426, 2022; Lukens et al., Chemical Science, 2023; and Itoh et al., Journal of Luminescence, 2009)."], "caution": "Some of these results are doubtful; see the notes after them.", "structure": {"cell": {"a": 6.513, "b": 3.756, "c": 6.608, "beta": 109.24}, "sites": [["K", "1a", 0, 0, 0], ["K", "1e", 0.5, 0.5, 0], ["Ce", "1f", 0, 0.5, 0.5], ["Ac", "1g", 0.5, 0, 0.5], ["O", "2m", 0.2228, 0, 0.6937], ["O", "2n", 0.2572, 0.5, 0.3041]], "relaxed_in": "r²SCAN+U (U = 1 eV on Ce)", "starting_structure": "a calculated one from the Alexandria database"}, "values": {"magnetic_order": "antiferromagnetic", "kind_of_order_is_decided_in_this_method": false, "net_moment_μB_per_formula_unit": 0.0, "site_moments_μB": {"Ce": [0.93, -0.93]}, "with_spin_orbit": {"sizes_of_spin_moments_μB": {"Ce": 0.92}}, "without_it_on_the_same_k_points": {"sizes_of_spin_moments_μB": {"Ce": 0.93}}, "list_of_orders": [{"order": "the ground state's order (spins opposed in all of the Ce–Ce pairs at 3.76 Å, none at 6.51 Å and all at 6.61 Å)", "energy_meV_per_magnetic_atom": -0.4}, {"order": "spins opposed in all of the Ce–Ce pairs at 3.76 Å, none at 6.51 Å and none at 6.61 Å", "energy_meV_per_magnetic_atom": -0.4}, {"order": "spins opposed in all of the Ce–Ce pairs at 3.76 Å, all at 6.51 Å and none at 6.61 Å", "energy_meV_per_magnetic_atom": -0.3}, {"order": "spins opposed in all of the Ce–Ce pairs at 3.76 Å, all at 6.51 Å and all at 6.61 Å", "energy_meV_per_magnetic_atom": -0.3}, {"order": "parallel spins", "energy_meV_per_magnetic_atom": 0}]}, "ground_state": {"method": "r²SCAN+U", "program": "dft", "energy_above_hull_meV_per_atom": 10}, "notes_on_the_results": {"notes": ["By their coarse meshes of k-points, the list's energies can be several meV off.", "The lowest orders that were compared lie within 1 meV per magnetic atom of each other, so in this method the crystal would order only below about 10 K, if at all, unless other pairs of spins couple more strongly.", "The magnetic order is undecided, since the lowest states are too close to rank with confidence. One of them has a net moment of 1.0 μB per formula unit, and the values are for another. Spins are opposed in all of the Ce–Ce pairs at 3.76 Å. The spins form alternating (011) layers, 3.2 Å apart.", "This is the lowest state found from nine collinear starts. The list's distances and energies, per Ce, are from rougher runs with fewer k-points, on the structure relaxed from parallel spins. With the full k-points, and relaxed only where that promised a gain, this state lies 0.4 meV per Ce below parallel spins. Relaxing this order promised next to no gain, so its structure is the one to which the parallel start relaxed. The gap depends on the order: in r²SCAN+U and on the same k-points, another state, with a net moment of 1.0 μB per formula unit, has a gap that is 0.08 eV narrower. The list leaves out further states, from 0.0 up."]}}